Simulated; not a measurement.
{"formula": "RuGa3", "space_group": "P4_2/mnm", "property": "point defect", "of": {"defect": "Ga vacancy", "site": ["Ga", "4c", 0, 0.5, 0]}, "method": {"name": "r²SCAN supercell at one k-point, searched from several starting structures in PBEsol, corrected for its size, and set against HSE06's band edges", "program": "VASP 6.6.1, with our DFT code for the band edges and the permittivity, and pydefect 0.10.1 for the correction", "known_error": "This sort of defect wasn't checked systematically, but donors' levels deeper than 0.1 eV were 0.4 eV from measured ones on average, and anion vacancies' 0.6 eV; formation energies were 0.5 eV off for Schottky and Frenkel pairs, nearly all in halides, and a like calculation of neutral oxygen vacancies was 0.8 eV off."}, "notes": ["The remaining notes are on the crystal's structure and ground state.", "In an intermetallic compound, boride, carbide or silicide of a transition metal, the gap in r²SCAN can be too wide as well as too narrow."], "caution": "Some of these results are doubtful; see the notes after them.", "values": {"host_band_gap_eV": 0.8, "stable_charges": null, "transition_levels": [{"charges": "-2/-3", "above_valence_band_eV": null, "below_conduction_band_eV": null}], "formation_energy_with_fermi_level_at_valence_band_top_eV": {"-2": null, "-3": 3.87}, "formation_energy_with_fermi_level_in_mid_gap_eV": null, "growth_for_these_energies": {"favours_the_defect": "most", "chemical_potentials_from_elements_at_0_K_eV": {"Ga": -0.28}, "in_equilibrium_with": ["solid RuGa₂ from the Materials Project"]}, "opposite_growth": {"chemical_potentials_from_elements_at_0_K_eV": {"Ga": 0.0}, "in_equilibrium_with": ["elemental Ga"], "adds_to_formation_energy_eV": 0.27}}, "structure": {"cell": {"a": 6.461, "c": 6.727}, "sites": [["Ru", "4f", 0.1598, 0.1598, 0], ["Ga", "4c", 0, 0.5, 0], ["Ga", "8j", 0.3455, 0.3455, 0.2655]], "relaxed_in": "r²SCAN", "starting_structure": "a measured one from the Crystallography Open Database"}, "ground_state": {"method": "r²SCAN", "program": "our DFT code", "energy_above_hull_meV_per_atom": 0, "magnetic_order": "none"}, "notes_on_the_results": {"notes": ["Charges from +3 to −3 were calculated, in a supercell of 64 atoms whose images lie 11.3 Å apart. There, at one mean-value k-point, away from Γ, VASP relaxed 15 defect structures with PBEsol, and then, with r²SCAN, the best at each charge that the defect held. A relaxation stops, often at its first step in the second functional, once it is predicted to gain under 4 meV more in the first or 8 meV in the second, and that gain is counted. One that runs out of steps may have up to 50 meV left. The size correction (after Kumagai and Oba) uses a static permittivity of 31 to 40 by axis. Of two sites it is on the one that is lowest at a charge of +1, by 0.26 eV in PBEsol. Its other charges were started only there, and on another site its levels may differ.", "Aligned by the mean electrostatic potential, HSE06's valence-band top lies 0.12 eV below r²SCAN's, and its conduction-band bottom 0.09 eV above r²SCAN's, whose gap is 0.59 eV with the supercell's settings. Unless it is said below, a deep level stays put while those edges move, so its depth changes by that edge's shift.", "The level (−2/−3) isn't settled: at a charge of −2, its hole might trap itself in so polar a crystal, and no distortion that would trap it was calculated. Whatever that state's energy, the charges −1 and −3 cross 0.57 eV above the valence-band top and 0.23 eV below the conduction-band bottom.", "At a charge of +1, its 2 nearest Ru (at first 2.43 Å away) move by under 0.05 Å on average, and its 4 nearest Ga (at first 2.91 Å away) move by under 0.05 Å on average. At a charge of −1, its 2 nearest Ru (at first 2.43 Å away) move about 0.15 Å outwards, and its 4 nearest Ga (at first 2.91 Å away) move about 0.1 Å inwards. At a charge of −3, its 2 nearest Ru (at first 2.43 Å away) move about 0.15 Å outwards, and its 4 nearest Ga (at first 2.91 Å away) move about 0.25 Å inwards.", "This method has missed carriers that trap themselves on low-spin Co in its oxides, so it may miss one on Ru here, and a level near a band edge may in truth be deeper. Not every starting structure settled in the search for a distortion that traps a hole at a charge of −1, so a lower state at a charge of 0 may have been missed.", "These further numbers aren't settled. States at a charge of 0 and −2 aren't counted, since a carrier might trap itself more deeply. If they are counted, then by r²SCAN's own states, at +1, 0, −1, −2 and −3, (+1/0) lies 0.24 eV above the valence-band top, (0/−1) lies 0.35 eV above the valence-band top, (−1/−2) lies 0.27 eV below the conduction-band bottom and (−2/−3) lies 0.19 eV below the conduction-band bottom.", "Whether a charge more positive than −2 is stable isn't known, since that turns on an energy that this method can't give.", "These numbers aren't settled, and are only for information. The charges that came out stable are +1, −1 and −3. With the Fermi level at the valence-band top, the formation energy came out at 2.15 eV at a charge of +1, 2.74 eV at −1 and 3.84 eV or less at −2. A bound isn't a run's energy, but that of the next charge with a weakly bound carrier added. Counted from the valence-band top, the runs put the level (+1/−1) at 0.30 eV and the level (−1/−3) at 0.57 eV. In mid-gap the formation energy came out at 2.34 eV."]}, "run_times": {"this_property": ["Our DFT code, r²SCAN single point (16 atoms, 36 k-points): 17 s on 4 vCPUs (Intel Xeon).", "Our DFT code, HSE06 single point with band energies (16 atoms, 54 k-points, bands at 5 k-points): 3.5 min on 16 vCPUs (Intel Xeon).", "Our DFT code, r²SCAN single point with band energies (16 atoms, 5×5×5 k-mesh, bands at 4 k-points): 21 s on 4 vCPUs (Intel Xeon Platinum 8259CL).", "Our DFT code, r²SCAN DFPT Γ-point phonons, permittivity and Born charges with their ground state (16 atoms, 5×5×5 k-mesh, further k-points of its own for the field's response): 2.9 min on 16 vCPUs (AMD EPYC).", "pydefect, finite-size charge corrections, 17 runs: 1 to 3 s each on 4 vCPUs (AMD EPYC), summing to 38 s.", "Its runs, timed or not, include those on the perfect crystal, and any on an element, but not those behind its hull of competing phases."]}}